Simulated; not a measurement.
{"fragment": "MoF6", "formula": "MoF6", "covered_by": "I*, 6 in the cell, or 4.8 a nm²", "face": "tetragonal MoSi₂(112)", "about": "Part of a network of reactions for the thermal atomic layer deposition of MoSi2 on itself. The slab was cut from the crystal at rev-vdW-DF2's lattice (a = 3.215, c = 7.867 Å), and is 8.3 Å thick, with its lowest 57% of atoms held and Si outermost. In rev-vdW-DF2 it had the lowest surface energy of 19 endings of 9 low-index faces that aren't polar, each in its smallest cell, at chemical potentials midway between those of the film's equilibria with its two neighbouring solids. In rev-vdW-DF2's tests of this slab with Cl, CO and an adatom, a finer k-mesh than the energies' moved an energy of adsorption by up to 0.02 eV (1.8%), a wider cell (where the site was the same) by 0.03 eV (2.3%), and more held layers by 0.09 eV (7.4%), where the percentages are of those energies' mean size. Its outer atoms shift off their symmetric places, in patterns that lie within 0.02 eV a cell of one another. The film is taken to be this form of the crystal, though it may grow in another, or be amorphous.", "method": "Plane-wave PAW DFT in our DFT code. rev-vdW-DF2 made the structures and vibrations, from starts that learned potentials proposed, and r²SCAN+rVV10, optB88-vdW and RPBE are single points on those structures. optB88-vdW is close kin to rev-vdW-DF2, so their agreement shows little. RPBE has no dispersion, so it binds large fragments too weakly, to the slab and to each other. A star marks what is adsorbed. Energies are electronic, with no zero-point energy unless they say so. PET-MAD ran with D3 dispersion. The slab is Mo24Si60, with its lowest 48 atoms held, in a cell of 1.24 nm² by 27.5 Å, with a dipole correction. Its k-mesh is 2×2 shifted for structures and 3×3 for energies, which are extrapolated from a Gaussian smearing of 0.2 eV. Each energy had a search for lower electronic states. rev-vdW-DF2's also tested for a magnet, and the other methods have spin only where it found one. In a bond or a structure the slab's atoms are marked (s) and the layer's (l), and z is from the slab's highest atom under the layer alone. Atoms count as bonded within 1.22 times the sum of their covalent radii plus 0.1 Å, and hollows of different stacking aren't told apart. Wavenumbers are with the slab held still, so by the reduced mass the stretch of a bond to one of its atoms is too low, by up to about half where that atom is much the lighter. The layer is held still too, so the stretch of a heavy atom's bond to one of its light atoms can be several times too low. The layer's copies are spectators, and whatever the equation names is added to them. Every structure has that same count, which stay whole on the slab but are arranged anew, and its energy is taken against the layer alone, as its own search arranged it, which needn't be the lowest way. What is added can squeeze the spectators into the rest of a small cell, which can cost more than on a wide face at this coverage. Only a metal atom that is added, bare or in a complex, may bond to spectators, and not if one of its ligands is their like. Any other bond to one counts as another species, and so as another step. Whether such a layer would form, or last at a process's temperature, isn't tested here.", "the_layer_alone_in_rev-vdW-DF2": {"copies_by_their_bonds": {"I to 1 Si": 6}}, "known_errors": ["Against 9 binding energies of H, O and small molecules on Ru, Rh and Ir, derived from measurements, the mean absolute error was 0.33 eV (29% of the mean size) in rev-vdW-DF2, 0.49 (43%) in r²SCAN+rVV10, 0.33 (29%) in optB88-vdW and 0.29 (25%) in RPBE. In rev-vdW-DF2, all of them were too strong. RPBE's error is mostly that of NH₃ and two alkanes, which it binds too weakly or not at all. In rev-vdW-DF2, 7 differences between them of over 0.2 eV (0.61 on average) were 25% off, and 100% had the right sign. So rev-vdW-DF2 missed our pass mark (0.2 eV and 25%, with differences under 50% off and 85% right in sign). Trends between faces are barely tested. No measured case had a halogen, a precursor or a large ligand, or was on Mo or a compound.", "In all 26 whole reactions that were checked against tabulated enthalpies (of metal halides, carbonyls and RuO₄), all four methods put the way from the gaseous precursor to the film too far uphill, by a mean 1.6 to 1.9 eV a molecule (47% to 57% of the mean size). Their spread doesn't show this error, and how it's shared among the steps is unknown.", "That check is of clean faces. Among spectators only two values were checked, water's binding among O on Ru and CO's barrier to burning among O on Rh (with 0.44 of a layer, against the measured 0.5), and the mean absolute error was 0.18 eV (20% of the mean size) in rev-vdW-DF2, 0.33 (37%) in r²SCAN+rVV10, 0.18 (21%) in optB88-vdW and 0.27 (30%) in RPBE. These are too few for a pass.", "A lower arrangement may exist. A fragment that is no step's reactant has seldom had such a start.", "Of 161 random states and tops on covered faces, a search twice as long from another seed found one lower by over 0.1 eV for 29 (18%), by 1.12 eV at most, and only a higher one for 25. It found one for 1 of the 2 that had none.", "In 14 random cases with no spin in the narrower cells, VASP's r²SCAN+rVV10 gave the saddles' heights over their two ends within 0.008 eV of this program's on average (1.0% of their mean size), and 0.04 eV at worst."], "search": "The learned potential PET-MAD relaxed 56 starts, and then 32 changes to the lowest. The starts brought the free molecule down onto the layer or into a hole in it, or took its poses from the clean face, so a lower form may lie behind a barrier. Another learned potential relaxed the lowest again. DFT relaxed 6 of the proposed structures.", "reaction": "MoF6(g) → MoF6*", "its_energy_eV": {"covered": {"rev-vdW-DF2": -1.03, "r²SCAN+rVV10": -1.76, "optB88-vdW": -1.23, "RPBE": 0.62, "range": "2.38 eV, 205% of their mean size (0.73 eV without RPBE)", "signs": "differ, but only by RPBE's"}, "clean": {"rev-vdW-DF2": -2.46, "r²SCAN+rVV10": -3.16, "optB88-vdW": -2.69, "RPBE": -1.92}}, "rise_from_the_clean_face_eV": {"rev-vdW-DF2": 1.44, "r²SCAN+rVV10": 1.4, "optB88-vdW": 1.46, "RPBE": 2.54, "range": "1.14 eV, 67% of their mean size (0.06 eV without RPBE)", "signs": "agree"}, "in_rev-vdW-DF2": {"bonded": "F to 1 Si (×2)", "bonded_on_the_clean_face": "F to 1 Si (×2)", "bonds_to_the_slab_Å": {"F5–Si(s)": [1.7], "F7–Si(s)": [1.69]}, "own_bonds_Å": {"Mo1–F2": 1.85, "Mo1–F3": 1.87, "Mo1–F4": 1.86, "Mo1–F5": 2.32, "Mo1–F6": 1.86, "Mo1–F7": 2.37}, "bader_charge_e": -1.6, "bader_charges_e": {"Mo1": 2.48, "F2": -0.59, "F3": -0.63, "F4": -0.57, "F5": -0.87, "F6": -0.57, "F7": -0.86}, "work_function_eV": {"the_layer_alone": 5.38, "with_it": 5.5}, "moment_of_the_cell_μB": 1.67, "to_the_nearest_spectators_Å": ["F5–I(l) 3.21", "F2–I(l) 3.29", "F7–I(l) 3.37"], "structure_Å": "Mo1 0.00 0.00 2.91; F2 -1.27 1.31 2.60; F3 1.14 -1.15 1.98; F4 -0.78 -1.12 4.17; F5 1.17 1.53 1.62; F6 1.14 0.76 4.17; F7 -1.55 -1.23 1.62; Si(s) 1.37 1.70 -0.06; Si(s) -1.60 -1.37 -0.07; I(l) 2.18 4.57 1.40; I(l) -4.55 1.61 2.50; I(l) -3.98 -3.56 1.57"}, "doubts": ["Some of these results are doubtful; see the notes after them."], "notes_on_the_results": {"doubts": ["MoF6*, with the layer, moves an atom of the slab by about 0.91 Å, so it doesn't simply lie on the face as that was cut.", "In MoF6* one Mo–F bond is 2.37 Å, against another's 1.85, so that ligand has nearly left.", "In MoF6* on the clean face one Mo–F bond is 2.40 Å, against another's 1.86, so that ligand has nearly left."]}, "run_times": ["a search for a fragment's layers with the learned potential PET-MAD (102 atoms): 2,400 s on 16 vCPUs (AMD EPYC).", "anneals by molecular dynamics, and relaxations with a learned potential, and not DFT (90 atoms): 137 s on one shared H100.", "relaxations with a learned potential, and not DFT, 2 runs (90 to 97 atoms): 1 to 2 s each on one shared H100.", "rev-vdW-DF2 relaxation of a slab in our DFT code, 11 runs (90 to 97 atoms): 58 to 818 s each on 16 vCPUs (AMD EPYC, Intel Xeon).", "rev-vdW-DF2 single point on a slab in our DFT code, with a search for lower electronic states, 4 runs (90 to 97 atoms): 54 to 705 s each on 16 vCPUs (AMD EPYC, Intel Xeon).", "a search for a fragment's poses with the learned potential PET-MAD (91 atoms): 348 s on 16 vCPUs (AMD EPYC).", "a search for a fragment's poses among spectators with the learned potential PET-MAD (97 atoms): 390 s on 16 vCPUs (Intel Xeon).", "r²SCAN+rVV10 single point on a slab in our DFT code, with a search for lower electronic states, 2 runs (90 to 97 atoms): 283 to 578 s each on 16 vCPUs (AMD EPYC, Intel Xeon).", "optB88-vdW single point on a slab in our DFT code, with a search for lower electronic states, 2 runs (90 to 97 atoms): 58 to 267 s each on 16 vCPUs (AMD EPYC).", "RPBE single point on a slab in our DFT code, with a search for lower electronic states, 2 runs (90 to 97 atoms): 82 to 213 s each on 16 vCPUs (AMD EPYC, Intel Xeon).", "rev-vdW-DF2 force constants of an adsorbate by finite differences in our DFT code, 2 runs (97 atoms): 397 to 532 s each on 16 vCPUs (AMD EPYC)."]}